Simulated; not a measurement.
{"material": "Pd on 6H-SiC(0001)", "family": "contacts to silicon carbide", "design": {"semiconductor": "6H-SiC", "face": "(0001)", "contact": "Pd"}, "name": "Pd on 6H-SiC(0001)", "semiconductor": "6H-SiC", "semiconductor_face": "(0001)", "contact": "Pd", "contact_structure": "fcc", "contact_space_group": "Fm-3m", "spin": "none, so any magnetic order is left out", "terminating_element": null, "segregated_element": null, "method": "Periodic cells of alternating semiconductor and contact, each with two interfaces and its own orientation of the contact, which takes the strain. The learned potential PET-MAD chose each cell's endings and arrangement. Our DFT code then relaxed all but the semiconductor's middle in r²SCAN (PAW, 480 eV). A barrier joins r²SCAN's Fermi level to the bulk's HSE06 band edges through the electrostatic potential in that middle, with spin–orbit coupling in the valence edge. It is the named face's, and the interface energy is the mean of that face's and the opposite one's. The interface energy is against the bulk semiconductor and the strained contact, whose strain energy is the learned potential's, at the chemical potentials given, which are in the middle of any range that is left free, and against the pure element for any added atoms. That with no reservoir has each cell at the potentials that favour it least, of those that the two crystals allow. A relaxation has settled once its forces are under 0.12 eV/Å and the next step promises under 0.03 eV, or once they are under 0.35 eV/Å and two steps have gained under 0.03 eV.", "check_against_measurements": {"summary": "This method failed its comparison with measurements on such contacts. Against 8 published barriers of cleanly laid or reacted contacts on bare 6H-SiC, it was 0.39 eV off (root mean square), and 0.18 eV too high on average. Seven more, on oxygen-covered 3C-SiC, were 0.71 eV too low. Over all 15, the difference between two contacts was 0.51 eV off, which is worse than the 0.41 eV of predicting none, and had the right sign in only 12 of 23 pairs that differ by 0.2 eV or more. Most compounds, and interface energies, are unchecked. The calculated gaps are 0.11 to 0.14 eV under the measured ones in Hara's thesis (Kyoto University). So these values are this method's, and aren't known to be a real contact's.", "properties": {}}, "notes": ["on this polar face the barrier is rough, as the potential's slope in the semiconductor's middle is followed in a straight line to the face", "every interface is clean and at 0 K; the search lets the outer 3 to 4 Å of each crystal mix, which for a reactive metal can take up most or all of the contact, as that may be only 11 Å thick", "the search is short and can miss the lowest arrangement, and the barriers have no image lowering or band bending", "the k-mesh is shifted to leave out the zone's centre, so states at a band's very edge aren't sampled; a negative barrier means that the Fermi level lies in the band, and its size is rough", "VASP supplied the band edges' small steps from the k-mesh to the true extrema, and the spin–orbit shift", "the search could add or remove outer atoms, so the element that meets the contact needn't be the one that usually ends this face"], "caution": "Some of these results are doubtful; see the notes after them.", "electron_barrier_eV": 1.5, "hole_barrier_eV": 1.41, "hse06_band_gap_eV": 2.91, "interface_energy_J_per_m2": -0.95, "interface_energy_with_no_reservoir_J_per_m2": -0.37, "values_are": "means over the cells", "cells_without_a_result": 0, "barrier_standard_error_eV": 0.27, "barrier_standard_error_is": "from the 0.27 eV by which such a contact's cells usually scatter", "chemical_potentials_against_the_elements_eV": {"Si": -0.36, "C": -0.36, "Pd": 0.0}, "cells": [{"contact_face": "(111)", "contact_strains_percent": [-3.6, -3.6], "area_angstrom2": 24.6, "formula": "C24Pd21Si29", "electron_barrier_eV": 1.5, "hole_barrier_eV": 1.41, "interface_energy_J_per_m2": -0.95, "rough_electron_barrier_at_the_opposite_face_eV": 1.02, "k_mesh": [6, 6, 1], "largest_force_eV_per_angstrom": 0.057, "relaxation_settled": true, "thickest_mixed_layer_angstrom": 3.0, "contact_atoms": 21, "contact_atoms_over_3.6_angstrom_from_the_semiconductors": 8, "structure_from_the_learned_potential": {"lattice_angstrom": [[0.0, 5.329, 0.0], [-4.615, -2.664, 0.0], [-1.504, -2.687, 35.834]], "species": ["Pd", "Pd", "Pd", "Pd", "Pd", "Pd", "Pd", "Si", "Si", "Si", "C", "C", "C", "Si", "Si", "Si", "C", "C", "C", "Si", "Si", "Si", "C", "C", "C", "Si", "Si", "Si", "C", "C", "C", "Si", "Si", "Si", "C", "C", "C", "Si", "Si", "Si", "C", "C", "C", "Si", "Si", "Si", "C", "C", "C", "Si", "Si", "Si", "C", "C", "C", "Si", "Si", "Si", "Pd", "Pd", "Pd", "Si", "Pd", "Pd", "Pd", "Si", "Pd", "Pd", "Pd", "Pd", "Pd", "Pd", "Pd", "Pd"], "cartesian_positions_angstrom": [[-3.827, 2.212, -13.6], [-3.909, -0.445, -13.59], [-1.555, 3.618, -13.588], [-1.558, 0.906, -13.556], [-2.778, -0.167, -11.206], [-1.834, 2.483, -11.205], [-0.013, 0.341, -11.206], [-4.615, -0.562, -9.732], [-3.365, 1.612, -9.732], [-1.254, 4.269, -9.732], [-4.615, -0.886, -7.87], [-1.536, 4.437, -7.87], [-3.081, 1.774, -7.869], [-3.074, -0.004, -7.236], [-0.001, 0.003, -7.235], [-1.542, 2.661, -7.236], [-3.075, -0.002, -5.348], [-0.001, 0.002, -5.347], [-1.542, 2.663, -5.347], [-0.001, 1.777, -4.715], [-1.538, 4.441, -4.715], [-3.078, 1.775, -4.714], [0.0, 1.776, -2.831], [-1.538, 4.441, -2.831], [-3.077, 1.776, -2.831], [-1.538, 0.888, -2.204], [-3.077, -1.776, -2.204], [0.0, 3.553, -2.204], [-1.538, 0.888, -0.317], [-3.077, -1.776, -0.317], [0.0, 3.553, -0.317], [-3.077, 0.0, 0.314], [0.0, 0.0, 0.314], [-1.538, 2.664, 0.314], [-3.077, 0.0, 2.206], [0.0, 0.0, 2.206], [-1.538, 2.664, 2.206], [-1.538, 0.888, 2.831], [-3.077, -1.776, 2.831], [0.0, 3.553, 2.831], [-1.538, 0.891, 4.72], [-3.077, -1.774, 4.721], [0.001, 3.554, 4.72], [-0.0, 1.779, 5.348], [-1.537, 4.443, 5.346], [-3.076, 1.778, 5.349], [-4.617, -0.885, 7.237], [-3.077, 1.775, 7.237], [-1.534, 4.443, 7.236], [-3.075, -0.004, 7.866], [-1.542, 2.667, 7.867], [-4.611, 2.669, 7.867], [-3.075, -0.012, 9.765], [-4.606, 2.676, 9.766], [-1.553, 2.671, 9.766], [-3.083, 1.76, 10.409], [-0.014, 1.793, 10.409], [-1.52, 4.448, 10.41], [-0.434, 2.04, 12.711], [-1.09, 4.689, 12.715], [-3.081, 1.269, 12.715], [-3.073, 3.554, 13.178], [-4.611, -2.155, 15.082], [-2.62, -0.255, 15.083], [-1.971, 2.402, 15.083], [-4.604, 0.884, 15.67], [-1.526, 0.887, 17.495], [-3.85, -0.47, 17.523], [-1.539, 3.577, 17.523], [-3.805, 2.217, 17.523], [-2.297, -0.445, 19.887], [-4.604, -1.782, 19.884], [-2.294, 2.217, 19.884], [-4.603, 0.885, 19.882]]}, "structure_relaxed_in_r2scan": {"lattice_angstrom": [[0.0, 5.329, 0.0], [-4.615, -2.664, 0.0], [-1.501, -2.655, 35.843]], "species": ["Pd", "Pd", "Pd", "Pd", "Pd", "Pd", "Pd", "Si", "Si", "Si", "C", "C", "C", "Si", "Si", "Si", "C", "C", "C", "Si", "Si", "Si", "C", "C", "C", "Si", "Si", "Si", "C", "C", "C", "Si", "Si", "Si", "C", "C", "C", "Si", "Si", "Si", "C", "C", "C", "Si", "Si", "Si", "C", "C", "C", "Si", "Si", "Si", "C", "C", "C", "Si", "Si", "Si", "Pd", "Pd", "Pd", "Si", "Pd", "Pd", "Pd", "Si", "Pd", "Pd", "Pd", "Pd", "Pd", "Pd", "Pd", "Pd"], "cartesian_positions_angstrom": [[-3.833, 2.188, -13.609], [-3.914, -0.462, -13.593], [-1.556, 3.598, -13.609], [-1.562, 0.887, -13.57], [-2.774, -0.157, -11.208], [-1.831, 2.494, -11.21], [-0.007, 0.347, -11.209], [-4.614, -0.549, -9.731], [-3.369, 1.616, -9.731], [-1.247, 4.274, -9.729], [-4.616, -0.881, -7.868], [-1.535, 4.44, -7.867], [-3.082, 1.776, -7.868], [-3.074, 0.0, -7.238], [-0.001, 0.006, -7.237], [-1.542, 2.664, -7.237], [-3.075, 0.0, -5.344], [0.0, 0.004, -5.344], [-1.54, 2.665, -5.344], [0.0, 1.778, -4.717], [-1.538, 4.442, -4.718], [-3.077, 1.777, -4.717], [0.0, 1.776, -2.831], [-1.538, 4.441, -2.831], [-3.077, 1.776, -2.831], [-1.538, 0.888, -2.204], [-3.077, -1.776, -2.204], [0.0, 3.553, -2.204], [-1.538, 0.888, -0.317], [-3.077, -1.776, -0.317], [0.0, 3.553, -0.317], [-3.077, 0.0, 0.314], [0.0, 0.0, 0.314], [-1.538, 2.664, 0.314], [-3.077, 0.0, 2.206], [0.0, 0.0, 2.206], [-1.538, 2.664, 2.206], [-1.538, 0.888, 2.831], [-3.077, -1.776, 2.831], [0.0, 3.553, 2.831], [-1.537, 0.887, 4.717], [-3.076, -1.777, 4.719], [0.0, 3.552, 4.716], [0.0, 1.777, 5.348], [-1.536, 4.44, 5.348], [-3.076, 1.775, 5.348], [-4.616, -0.887, 7.233], [-3.076, 1.773, 7.233], [-1.534, 4.44, 7.234], [-3.072, -0.006, 7.869], [-1.542, 2.664, 7.87], [-4.61, 2.668, 7.87], [-3.069, -0.016, 9.764], [-4.603, 2.673, 9.766], [-1.552, 2.665, 9.766], [-3.082, 1.758, 10.418], [-0.008, 1.788, 10.41], [-1.52, 4.442, 10.413], [-0.428, 2.039, 12.703], [-1.099, 4.682, 12.714], [-3.092, 1.275, 12.719], [-3.077, 3.555, 13.134], [-4.613, -2.177, 15.053], [-2.648, -0.242, 15.062], [-1.953, 2.416, 15.054], [-4.61, 0.887, 15.663], [-1.533, 0.88, 17.47], [-3.854, -0.469, 17.519], [-1.538, 3.569, 17.519], [-3.815, 2.212, 17.519], [-2.302, -0.437, 19.886], [-4.606, -1.78, 19.885], [-2.289, 2.225, 19.881], [-4.603, 0.895, 19.892]]}}], "notes_on_the_results": {"notes": ["in its cell the two crystals have mixed, so the interface isn't abrupt: the barrier there is that of the mixed layer found, and not of the contact's own crystal and face, and the interface energy includes the heat of that reaction, as far as this thin cell and short search let it go", "the search could add or remove atoms at the chemical potentials given, as if from a reservoir, and the interface energy includes what that gained; had the two crystals been their only source, with pure elements left over, the same cells would give −0.37 J/m², or less if those elements reacted in turn"]}, "run_times": ["structure search with the learned potential PET-MAD, 6 runs (74 to 188 atoms): 373 to 890 s each on 16 vCPUs (AMD EPYC, Intel Xeon).", "r²SCAN relaxation in our DFT code (74 atoms): 252 s on 16 vCPUs (Intel Xeon).", "r²SCAN single point in our DFT code (74 atoms): 183 s on 16 vCPUs (AMD EPYC)."]}